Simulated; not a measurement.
{"formula": "Cu2V2O7", "space_group": "C2/c", "property": "thermal expansion", "method": {"name": "the quasi-harmonic approximation to first order (Grüneisen's relation), by finite displacements in r²SCAN", "program": "The DFT code for the forces and stresses, with our own scripts for the phonons and their sums", "known_error": "In our test of r²SCAN on 31 insulators without moments, mostly simple and all bonded in three dimensions, the mean coefficient near 300 K was typically 9% from the measured one, and nine in ten were within 20%, while the seven whose axes were compared, all uniaxial, were typically 1 × 10⁻⁶/K off along an axis and 4 at worst, which a crystal that expands more may exceed."}, "notes": ["The phonons are frozen waves at 3 special wavevectors, in supercells of up to 44 atoms, with the crystal pulled and pushed by up to 0.8%.", "The modes and the stiffness are kept as at 0 K, so above 300 K a real crystal's coefficient usually rises further than these do.", "The full quasi-harmonic approximation, which lets the crystal soften as it swells and here, as a simplification, takes each frequency as a straight line in the strain, tends to overshoot in insulators.", "The listed modes are at the volume of 0 K, and their Grüneisen parameters are for pressure from all sides. A single mode's is less sure than a group's, above all at a low frequency.", "Left out are defects, melting and other changes of phase, and any anharmonicity beyond the modes' shift with strain.", "The spins are held in their order of 0 K at every temperature, so the change of volume as that order is lost, as in Invar, is left out too, as is their heat capacity.", "Heat's excitation of an ion's low-lying d or f levels isn't calculated, so where such levels are unequally filled the axes can be far off.", "A mean coefficient is over the directions, and at one temperature unless a range is named. The bulk moduli are Reuss's bound. Those at 0 and 300 K are the static lattice's at those temperatures' volumes, so they have only the softening that comes from swelling. The modes are grouped by frequency, and their Grüneisen parameters are weighted by heat capacity. Those, the thermal pressures and any compliances are at the volume of 0 K with zero-point motion, and the mean coefficient is the thermal pressure over three times the modulus there.", "Wavevectors q are in the reciprocal axes of the conventional cell.", "The remaining notes are on the crystal's structure and ground state.", "r²SCAN can choose the wrong magnetic order, or give one to a crystal that really has none."], "caution": "Some of these results are doubtful; see the notes after them.", "structure": {"cell": {"a": 7.75, "b": 7.95, "c": 10.088, "beta": 109.86}, "sites": [["Cu", "8f", 0.1889, 0.0714, 0.4855], ["V", "8f", 0.221, 0.2797, 0.7861], ["O", "4e", 0, 0.6304, 0.25], ["O", "8f", 0.1237, 0.0903, 0.1023], ["O", "8f", 0.2256, 0.0951, 0.8628], ["O", "8f", 0.2395, 0.2511, 0.3731]], "relaxed_in": "r²SCAN", "starting_structure": "a measured one from the Crystallography Open Database"}, "values": {"mean_linear_expansion_at_300_K_1e-6_per_K": 2.5, "expansion_by_axis_at_300_K_1e-6_per_K": {"a": 2.3, "b": 11.8, "c": -6.1}, "principal_expansions_at_300_K_1e-6_per_K": [-6.6, 2.4, 11.8], "mean_linear_expansion_by_temperature_1e-6_per_K": {"100 K": null, "200 K": 1.7, "300 K": 2.5, "400 K": 3.0, "500 K": 3.3, "700 K": 3.6, "1000 K": 3.8, "1300 K": 3.9}, "mean_linear_expansion_from_300_to_1000_K_1e-6_per_K": 3.5, "fully_quasi_harmonic_expansion_at_300_K_1e-6_per_K": 2.5, "mean_gruneisen_parameter_at_300_K": 0.22, "mean_frequency_by_third_of_the_modes_cm-1": {"lowest": 128, "middle": 312, "highest": 714}, "gruneisen_parameter_by_third_of_the_modes": {"lowest": 0.1, "middle": 0.2, "highest": 0.5}, "part_of_mean_expansion_by_third_of_the_modes_1e-6_per_K": {"lowest": 0.6, "middle": 0.8, "highest": 1.1}, "thermal_pressure_at_300_K_MPa_per_K": 0.51, "zero_point_swelling_percent_of_volume": 0.45, "volume_at_300_K_Å3_per_atom": 13.36, "density_at_300_K_g_per_cm3": 3.85, "static_bulk_modulus_GPa": 70, "bulk_modulus_at_0_K_GPa": 68, "bulk_modulus_at_300_K_GPa": 67, "heat_capacity_at_constant_pressure_at_300_K_J_per_K_mol_atoms": 18.5, "specific_heat_at_300_K_J_per_g_K": 0.596, "calculated_wavevectors": [{"at": "q = (0, 0, 1/2)", "percent_of_zone": 25.0, "modes_as_cm-1_and_gruneisen_parameter": [[45, 1.1], [45, 1.1], [62, -0.1], [62, -0.1], [76, -3.7], [76, -3.7], [96, -0.7], [96, -0.7], [109, 1.1], [109, 1.1], [118, -0.6], [118, -0.6], [122, 1.5], [122, 1.5], [150, -0.9], [150, -0.9], [166, 0.3], [166, 0.3], [193, 0.53], [193, 0.53], [226, -0.41], [226, -0.41], [229, 0.35], [229, 0.35], [246, -0.14], [246, -0.14], [256, 0.97], [256, 0.97], [279, -0.19], [279, -0.19], [306, 0.1], [306, 0.1], [308, -0.13], [308, -0.13], [334, 0.37], [334, 0.37], [354, 0.39], [354, 0.39], [356, 0.16], [356, 0.16], [374, 0.35], [374, 0.35], [396, 0.12], [396, 0.12], [424, 0.59], [424, 0.59], [469, 0.53], [469, 0.53], [497, 0.57], [497, 0.57], [571, 0.52], [571, 0.52], [684, 0.77], [684, 0.77], [760, 0.63], [760, 0.63], [836, 0.33], [836, 0.33], [844, 0.47], [844, 0.47], [875, 0.44], [875, 0.44], [931, 0.3], [931, 0.3], [965, 0.29], [965, 0.29]]}, {"at": "q = (1/2, 1/2, 1/2)", "percent_of_zone": 50.0, "modes_as_cm-1_and_gruneisen_parameter": [[63, -1.0], [64, -0.8], [71, 0.0], [80, 1.6], [87, 3.2], [90, 3.3], [95, -2.8], [101, 0.4], [110, 1.1], [114, -0.8], [117, 0.2], [125, -0.4], [128, 0.4], [136, -0.8], [153, -0.1], [158, -0.6], [174, 0.4], [177, -0.34], [183, 0.49], [189, 0.43], [210, -0.49], [214, 0.47], [228, -0.2], [235, 0.33], [242, 0.41], [254, -0.05], [258, 0.21], [259, 0.31], [265, -0.16], [279, 0.29], [300, 0.37], [301, 0.59], [307, 0.04], [311, -0.13], [332, 0.29], [339, -0.07], [340, 0.22], [342, -0.05], [353, 0.22], [362, 0.44], [375, 0.2], [379, 0.19], [398, 0.45], [400, 0.4], [407, 0.5], [424, 0.56], [471, 0.52], [475, 0.5], [496, 0.54], [501, 0.56], [572, 0.52], [576, 0.51], [674, 0.82], [728, 0.64], [743, 0.58], [793, 0.58], [805, 0.49], [805, 0.57], [832, 0.42], [847, 0.48], [850, 0.32], [889, 0.44], [936, 0.31], [941, 0.31], [957, 0.25], [982, 0.28]]}, {"at": "q = (1, 0, 1/2)", "percent_of_zone": 25.0, "modes_as_cm-1_and_gruneisen_parameter": [[72, -1.9], [72, -1.9], [82, 2.2], [82, 2.2], [86, -0.1], [86, -0.1], [100, 1.2], [100, 1.2], [114, 1.0], [114, 1.0], [118, 1.4], [118, 1.4], [145, -0.6], [145, -0.6], [152, -0.1], [152, -0.1], [164, -0.3], [164, -0.3], [194, 0.08], [194, 0.08], [205, 0.21], [205, 0.21], [225, -0.39], [225, -0.39], [250, -0.08], [250, -0.08], [256, 0.94], [256, 0.94], [280, -0.03], [280, -0.03], [306, 0.29], [306, 0.29], [314, -0.09], [314, -0.09], [323, 0.07], [323, 0.07], [344, 0.44], [344, 0.44], [351, 0.3], [351, 0.3], [381, 0.13], [381, 0.13], [404, 0.32], [404, 0.32], [409, 0.49], [409, 0.49], [470, 0.52], [470, 0.52], [495, 0.55], [495, 0.55], [584, 0.52], [584, 0.52], [694, 0.79], [694, 0.79], [771, 0.38], [771, 0.38], [808, 0.55], [808, 0.55], [837, 0.4], [837, 0.4], [883, 0.47], [883, 0.47], [929, 0.29], [929, 0.29], [970, 0.31], [970, 0.31]]}]}, "measured": ["Measured: bulk modulus 53.9 GPa (single crystal, single-crystal X-ray diffraction in helium).", "Measured: density 3.86 g/cm³ (β (ziesite), measured specific gravity, synthetic).", "Measured: density 3.869 g/cm³ (β (ziesite), calculated from X-ray cell).", "Measured: linear thermal expansion coefficient -3.7 10⁻⁶/K (295 to 723 K, high-temperature X-ray diffraction).", "Measured: linear thermal expansion coefficient -9.51 10⁻⁶/K (along c, 295 to 673 K, high-temperature X-ray diffraction).", "Measured: volume 13.30 Å³/atom (diffraction)."], "ground_state": {"method": "r²SCAN", "program": "dft", "energy_above_hull_meV_per_atom": 0, "magnetic_order": "antiferromagnetic"}, "notes_on_the_results": {"notes": ["As a check, a set that samples the zone more coarsely (one special wavevector, in a supercell of 44 atoms) gives a mean coefficient of 2.9 × 10⁻⁶/K and a mean Grüneisen parameter of 0.25, both at 300 K. In one direction the two sets' coefficients differ by up to 1.5 × 10⁻⁶/K. Both sets were chosen by the learned potential PET-OMat, which gives 8.7 × 10⁻⁶/K for the mean coefficient at 300 K, on a structure that the potential relaxed and DFT didn't.", "At 100 K these wavevectors give a mean coefficient of 0.7 × 10⁻⁶/K, which may be far off and isn't counted as a result, since they stand poorly for the lowest modes.", "In the coarser set of wavevectors, the Grüneisen parameters of the groups of modes differ by up to 0.08, and their mean frequencies by up to 1%.", "Modes with a negative Grüneisen parameter, which stiffen as the crystal swells, take 2.2 × 10⁻⁶/K from the mean coefficient, which is 46% of what the rest adds. In the coarser set that share is 47%. They lie at 117 cm⁻¹ on average, with 62% of their kinetic energy on O.", "In so low a symmetry the expansion's principal directions needn't be the cell's axes. That of the lowest coefficient lies at 85° to a, 90° to b and 15° to c, and that of the highest at 90° to a, 0° to b and 90° to c. At the rate that holds at 300 K, β changes by +0.08° for each 1000 K.", "In DFT the crystal has no imaginary mode at the wavevectors that were calculated for these numbers, near the volume that zero-point motion gives it. It is stable throughout the zone in the learned potential PET-OMat, on a structure that the potential relaxed and DFT didn't.", "A separate calculation of its harmonic spectrum, by frozen waves, found no imaginary mode at its own wavevectors.", "The remaining notes are on the crystal's structure and ground state.", "Without a U, the gap in r²SCAN of a compound with moments on an open d shell can be several times too narrow."]}, "run_times": {"this_property": ["The learned potential PET-OMat, relaxation, and quasi-harmonic phonons in supercells (22-atom unit cell): 2.3 min on 16 vCPUs (Intel Xeon).", "r²SCAN single point, 864 runs (spin-polarised): from 16 s (22 atoms, 75 k-points) to 2.8 min (44 atoms, 48 k-points) on 16 vCPUs, summing to 23 h.", "Together these used 375 vCPU-hours."]}}